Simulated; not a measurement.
{"formula": "LiGdO2", "space_group": "P2_1/c", "property": "refractive index and optical absorption", "method": {"name": "r²SCAN by independent particles, moved to HSE06's gap, without excitons, local fields, phonons or spin–orbit coupling", "program": "dft", "known_error": "We have no test on magnets, and in our tests on 54 other crystals with direct gaps over 1.2 eV, it missed the refractive index measured below the gap by 3% on average."}, "notes": ["In a magnet one shift for all transitions is crude, and those within an ion's own shell, which colour many such crystals, are missing. r²SCAN misplaces the f levels of Gd, so the transitions from or to them are unreliable.", "The remaining notes are on the crystal's structure and ground state.", "The gap in r²SCAN is typically 20 to 30% too narrow, by our tests.", "r²SCAN can choose the wrong magnetic order, or give one to a crystal that really has none."], "caution": "The crystal's structure or ground state is in some doubt; see the notes after the results.", "structure": {"cell": {"a": 6.364, "b": 6.094, "c": 6.505, "beta": 120.42}, "sites": [["Li", "4e", 0.1927, 0.1638, 0.4118], ["Gd", "4e", 0.2737, 0.6343, 0.5322], ["O", "4e", 0.0521, 0.6046, 0.7367], ["O", "4e", 0.476, 0.1867, 0.1289]], "relaxed_in": "r²SCAN", "starting_structure": "a calculated one from the Open Quantum Materials Database"}, "values": {"refractive_index_at_long_wavelengths": 1.87, "electronic_permittivity": 3.48, "refractive_index_at_589_nm": 1.9, "refractive_index_at_589_nm_by_polarisation": {"along b": 1.89, "nearly perpendicular to the bc plane": 1.89, "at 10° from c": 1.92}, "birefringence_at_long_wavelengths": 0.027, "birefringence_at_589_nm": 0.03, "abbe_number": 40, "onset_of_direct_absorption_at_1_per_μm_eV": 5.62, "onset_above_band_gap_eV": 0.28, "onset_of_direct_absorption_at_10_per_μm_eV": 6.27, "direct_absorption_at_589_nm_per_μm": 0, "efficiency_of_an_ideal_solar_cell_0.5_μm_thick_by_direct_absorption_percent": 0.0}, "ground_state": {"method": "r²SCAN", "program": "dft", "energy_above_hull_meV_per_atom": 11, "magnetic_order": "antiferromagnetic"}, "notes_on_the_results": {"notes": ["Every transition is moved up by 1.10 eV, which makes the least direct gap 5.33 eV, as in HSE06. That is also its band gap.", "The transition across r²SCAN's least direct gap, at Γ, is weak: its Kane energy 2|p|²/m is 0.71 eV, as a mean over polarisations. The first transition at that point whose mean Kane energy is 1 eV or more lies 0.37 eV higher.", "Some polarisation reaches 1 per μm at 5.37 eV, and at 5.70 eV all of them do, a spread of 0.33 eV. The first polarisation lies perpendicular to the bc plane and the last nearly perpendicular to the ab plane, 64° apart.", "Up to 12 eV, the mean ε₂, smoothed by 0.1 eV, has a peak of 5.3 at 8.1 eV.", "The onsets share the error of HSE06's gap. In our tests on crystals other than halides to which it gave 4 to 6 eV, HSE06 missed 14 measured band gaps by 0.4 eV on average, nearly always too narrow, and 28 edges of absorption by as much, either way.", "The remaining notes are on the crystal's structure and ground state.", "The crystal lies 11 meV per atom above another structure of this formula, one from the Materials Project in space group Pnma."]}, "run_times": {"this_property": ["HSE06 single point with band energies (16 atoms, 3×3×3 k-mesh, bands at 8 k-points, spin-polarised): 54 s on 16 vCPUs (Intel Xeon).", "r²SCAN single point with independent-particle optics (16 atoms, 180 k-points, 90-point k-mesh for the optics, 162 bands, k·p interpolation between the k-points, spin-polarised): 2.0 min on 16 vCPUs (Intel Xeon).", "r²SCAN single point with independent-particle optics (16 atoms, 180 k-points, 1 k-point for the optics, 76 empty bands, spin-polarised): 95 s on 16 vCPUs (Intel Xeon).", "Together these used 72 vCPU-minutes."]}}